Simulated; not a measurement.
{"formula": "Ag2BeGeS4", "space_group": "I-4", "property": "point defect", "of": {"defect": "Al on Be's site"}, "method": {"name": "r²SCAN supercell at one k-point, searched from several starting structures in PBEsol, corrected for its size, and set against HSE06's band edges", "program": "VASP 6.6.1, with our DFT code for the band edges and the permittivity, and pydefect 0.10.1 for the correction", "known_error": "Twenty donors' levels were 0.15 eV from measured ones on average, but the seven deeper than 0.1 eV were 0.4 off and the worst 1.4; formation energies were 0.5 eV off for Schottky and Frenkel pairs, nearly all in halides, and a like calculation of neutral oxygen vacancies was 0.8 eV off."}, "notes": ["Charges from +1 to −3 were calculated, in a supercell of 48 atoms whose images lie 10.2 Å apart. There, at one mean-value k-point, away from Γ, VASP relaxed 16 defect structures with PBEsol, and then, with r²SCAN, the best at each charge that the defect held. A relaxation stops, often at its first step in the second functional, once it is predicted to gain under 4 meV more in the first or 8 meV in the second, and that gain is counted. One that runs out of steps may have up to 50 meV left. The size correction (after Kumagai and Oba) uses a static permittivity of 8.9 to 9.1 by axis.", "The remaining notes are on the crystal's structure and ground state.", "r²SCAN puts Cu's and Ag's filled d levels too high, so such a compound's gap is typically 0.6 to 1.1 eV too narrow, and can close."], "caution": "Some of these results are doubtful; see the notes after them.", "values": {"host_band_gap_eV": 2.66, "stable_charges": null, "transition_levels": [{"charges": "+1/0", "above_valence_band_eV": null, "below_conduction_band_eV": null}, {"charges": "0/-1", "above_valence_band_eV": null, "below_conduction_band_eV": null}], "formation_energy_with_fermi_level_at_valence_band_top_eV": {"+1": -0.92, "0": null, "-1": 3.69, "-2": 6.43, "-3": 9.12}, "formation_energy_with_fermi_level_in_mid_gap_eV": null, "growth_for_these_energies": {"favours_the_defect": "most", "chemical_potentials_from_elements_at_0_K_eV": {"Al": -2.45, "Be": -1.86}, "in_equilibrium_with": ["elemental Ag", "solid GeS₂ from the Materials Project", "solid AgAlS₂ from the Materials Project"]}, "unpaired_electrons": {"+1": 0, "0": 1, "-1": 0}}, "structure": {"cell": {"a": 5.67, "c": 9.837}, "sites": [["Ag", "2a", 0, 0, 0], ["Ag", "2c", 0, 0.5, 0.25], ["Be", "2b", 0, 0, 0.5], ["Ge", "2d", 0, 0.5, 0.75], ["S", "8g", 0.194, 0.2426, 0.6193]], "relaxed_in": "r²SCAN", "starting_structure": "a calculated one, made by putting other elements into a structure from the Materials Project or the Crystallography Open Database and relaxing it with the learned potential PET-OMat"}, "ground_state": {"method": "r²SCAN", "program": "our DFT code", "energy_above_hull_meV_per_atom": 0, "magnetic_order": "none"}, "notes_on_the_results": {"notes": ["Aligned by the mean electrostatic potential, HSE06's valence-band top lies 0.50 eV below r²SCAN's, and its conduction-band bottom 0.20 eV above r²SCAN's, whose gap is 1.96 eV with the supercell's settings. Unless it is said below, a deep level stays put while those edges move, so its depth changes by that edge's shift.", "The charges' crossing (+1/−1) lies 2.30 eV above the valence-band top.", "At a charge of +1, it has 4 S at 2.24 Å, where Be had 4 S at 2.12 Å. At a charge of −1, it has 4 S at 2.12 to 2.28 Å, where Be had 4 S at 2.12 Å, and lies 0.4 Å off the site. At a charge of 0 the defect has the localised electron. 27% of its orbital is on one Ge, with 51% in all on four S nearby. The Ge's 4 bonds to S, of 2.23 to 2.27 Å, lengthen by between 0.12 and 0.18 Å.", "At a charge of −3 it or the atoms near it can rearrange, but the best such structure that was found misses being stable by 0.11 eV where it comes nearest: it has 4 S at 2.15 to 2.27 Å, where Be had 4 S at 2.12 Å, and lies 0.5 Å off the site, and 2 S atoms have moved 1.0 to 1.2 Å off their sites.", "The following capture's numbers are only for information, and aren't settled, since the energy of one of its two charges isn't. At a charge of 0 the defect can capture a hole from the valence-band top, which frees 2.16 eV. The atoms then move, by 3.6 amu^½ Å in mass-weighted distance, and give 0.63 eV to phonons, so the emission peaks at 1.53 eV. Of that relaxation, 0.09 eV is the correction for the cell's size, mostly for the ions' polarisation beyond it. The motion and its forces are only those within the cell. By the forces that set off that motion, the phonons' mean energy is 37 meV, and so the Huang–Rhys factor is 17. That makes the band 0.36 eV wide at half its height in the cold, and 0.46 eV at 300 K. The two states' parabolas cross 0.93 eV up, which is the classical barrier to capture without light. Any error in HSE06's gap passes into these energies.", "At a charge of −3 at least one starting structure didn't settle, or rearranged the whole cell, and is left out.", "At a charge of 0 the electron is loosely trapped. In our tests such ones came out up to 1.1 eV deeper than in HSE06, so that charge's energy and levels aren't settled. That charge may be the lowest in mid-gap, so the energy there isn't settled.", "These numbers aren't settled, and are only for information. The charges that came out stable are +1, 0 and −1. With the Fermi level at the valence-band top, the formation energy came out at 1.24 eV at a charge of 0. A localised carrier's energy is from an orbital of the distorted cell without it, and moves with its band edge from r²SCAN to HSE06. Counted from the valence-band top, the runs put the level (+1/0) at 2.16 eV and the level (0/−1) at 2.44 eV. In mid-gap the formation energy came out at 0.41 eV.", "With the Fermi level less than 0.92 eV above the valence-band top its energy is below zero, so it would form until it had pushed the Fermi level back.", "Only the nearest neighbours are listed, so longer bonds may be left out. HSE06 often makes so wide a gap too narrow, by a few tenths of an eV or, in the widest, by over 2 eV, so levels may lie further from one edge or both than is given, and one just inside the true gap may be missed. The edges' error also passes into the formation energies of charged states, and of those with a shallow or localised carrier."]}, "run_times": {"this_property": ["Our DFT code, r²SCAN single point (8 atoms, 4×4×4 k-mesh): 5 s on 4 vCPUs (AMD EPYC).", "Our DFT code, HSE06 single point with band energies (8 atoms, 4×4×4 k-mesh, bands at 2 k-points): 28 s on 16 vCPUs (AMD EPYC).", "Our DFT code, r²SCAN single point with band energies (8 atoms, 5×5×5 k-mesh, bands at 4 k-points): 7 s on 4 vCPUs (AMD EPYC).", "Our DFT code, r²SCAN DFPT Γ-point phonons, permittivity and Born charges with their ground state (8 atoms, 5×5×5 k-mesh, further k-points of its own for the field's response): 27 s on 16 vCPUs (AMD EPYC).", "pydefect, finite-size charge corrections, 21 runs: 2 to 3 s each on 4 vCPUs (AMD EPYC), summing to 50 s.", "Its runs, timed or not, include those on the perfect crystal, and any on an element, but not those behind its hull of competing phases."]}}